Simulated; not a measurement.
{"formula": "HfTiTe3", "space_group": "P2_1/m", "property": "orbital make-up of the electronic states", "method": {"name": "r²SCAN+rVV10, with Löwdin's projections of the states", "program": "our DFT code", "known_error": "In our tests on 61 crystals, our DFT code and VASP agreed within 0.05 eV on a centre and 1 point on a share nine times in ten, but another choice of orbitals often changes a share by 10 to 60% of itself, and typically moves a centre by 0.1 eV, or by 0.3 for an early metal's d and 0.7 for a metal's p."}, "notes": ["Our DFT code projects the states on free atoms' orbitals, made orthogonal by Löwdin's method, and our own script averages over energy, so counts and shares are approximate.", "A shell's centre is the mean energy of the middle 80% of its filled states, over all its element's atoms, and its marks are the means around their 10% and 90% points. Its count includes its share of the bonds, so a formally empty shell has one too.", "Energies are from the Fermi level, and states are counted down to −17 eV. A shell may have gaps between its marks, so its centre is a mean and needn't be a level. Weight in a distant band can pull a mark far out, and the centre too.", "Densities of states are of both spins, and are converged to about 5%, except beside narrow peaks and in dips. Those at the Fermi level are averaged over about 0.1 eV, so beside a steep edge they take in its tail.", "The rest of the states lies in shells that aren't named, such as most elements' outer s, or in no orbital, as between the atoms. Most metals' empty p shells aren't projected on, so their neighbours' counts and shares take in part of that weight.", "These states are calculated without spin–orbit coupling, which would split Hf 5d and Te 5p.", "The remaining notes are on the crystal's structure and ground state.", "r²SCAN+rVV10 can give a metal moments that are too large, or that the real one lacks, and can choose the wrong order."], "caution": "The crystal's structure or ground state is in some doubt; see the notes after the results.", "values": {"filled_shells": {"Hf 5d": {"electrons_per_atom": 3.1, "centre_eV": null, "lower_mark_eV": null, "upper_mark_eV": -0.4}, "Ti 3d": {"electrons_per_atom": 2.9, "centre_eV": -2.01, "lower_mark_eV": -5.4, "upper_mark_eV": -0.2}, "Te 5s": {"electrons_per_atom": 1.8, "centre_eV": -11.86, "lower_mark_eV": -12.8, "upper_mark_eV": -9.1}, "Te 5p": {"electrons_per_atom": 4.4, "centre_eV": -3.53, "lower_mark_eV": -5.5, "upper_mark_eV": -1.8}}, "states_at_the_fermi_level_per_eV_per_atom": 0.42, "mean_states_per_eV_per_atom_in_ranges_from_the_fermi_level": {"−1.5 to 0 eV": 0.34, "−0.3 to 0 eV": 0.47, "0 to 0.3 eV": 0.52, "0 to 1.5 eV": 0.8}, "shares_at_the_fermi_level_percent": {"Ti 3d": 41, "Hf 5d": 40, "Te 5p": 14, "Te 5s": 1, "the rest": 4}, "states_at_the_fermi_level_per_eV_per_atom_of_its_element": {"Hf 5d": 0.83, "Ti 3d": 0.85, "Te 5s": 0.006, "Te 5p": 0.098}}, "structure": {"cell": {"a": 7.004, "b": 3.907, "c": 9.968, "beta": 104}, "sites": [["Hf", "2e", 0.2249, 0.25, 0.0012], ["Ti", "2e", 0.3792, 0.25, 0.3595], ["Te", "2e", 0.5167, 0.25, 0.8274], ["Te", "2e", 0.7618, 0.25, 0.497], ["Te", "2e", 0.9801, 0.25, 0.19]], "relaxed_in": "r²SCAN+rVV10", "starting_structure": "a calculated one from the Alexandria database"}, "ground_state": {"method": "r²SCAN+rVV10", "program": "our DFT code", "energy_above_hull_meV_per_atom": 31, "magnetic_order": "antiferromagnetic", "kind_of_order_is_decided_in_this_method": false}, "notes_on_the_results": {"notes": ["Part of Hf 5d lies far down, among the s bands, which pull its lower mark down to −8.7 eV, and can pull its centre too, which comes out at −3.13 eV, so neither is given as a value.", "Within 1.5 eV of the Fermi level the density of states, per eV and atom and averaged over about 0.1 eV, is highest (1.14) at +1.15 eV. Within 1.5 eV of the Fermi level it is lowest (0.16) at −1.10 eV.", "The remaining notes are on the crystal's structure and ground state.", "The magnetic order is undecided, since the lowest states are too close to rank with confidence."]}, "run_times": {"this_property": ["Our DFT code, r²SCAN+rVV10 single point with density of states (20 atoms, 108 k-points, 595-point k-mesh for the density of states, spin-polarised): 7.8 min on 16 vCPUs (AMD EPYC)."]}}